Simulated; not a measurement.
{"formula": "GdPuO4", "space_group": "I4_1/amd", "property": "relaxed structure and formation energy", "method": {"name": "r²SCAN", "program": "dft", "known_error": "On compounds of Pa to Cm in our tests, with or without rVV10, it missed over 50 measured formation enthalpies by 0.07 to 0.08 eV per atom and 147 volumes by 2.2% on average."}, "notes": ["A learned potential took the relaxation's first steps, and DFT finished it. No distortion of lower symmetry was looked for, except any that an order of spins or orbitals brings, so the crystal may be unstable against one.", "The values with spin–orbit coupling rest on a further run, with no atom moved and the spins started along c. All the others leave it out. With Pa to Cm we haven't tested the coupling's effect on the formation energy against measurement, and it can differ much between functionals and between programs.", "The hull is built from a list of measured and predicted phases of these elements, in the same method. Most of those were relaxed by a learned potential and then loosely by DFT, which in a few left the potential's cell as it was.", "In our tests the cohesive energies of Th to Cm missed by up to 1 eV per atom.", "The density takes Pu's mass number as 244.", "Our list of phases has no other structure of this formula, so none was compared.", "A partly filled 5f shell has several states in r²SCAN, and a calculation can end in one that is up to 0.1 eV per atom above the lowest, with another gap and another ranking of the magnetic orders.", "The moments on plutonium are the spins alone, without the orbital moment, which opposes the spin and is usually as large or larger. The real moments on plutonium, and their order, may be quite different, or they may vanish.", "Plutonium has no stable isotope, so this crystal is radioactive.", "r²SCAN can choose the wrong magnetic order, or give one to a crystal that really has none."], "caution": "Some of these results are doubtful; see the notes after them.", "structure": {"origin_choice": 2, "cell": {"a": 5.373, "c": 10.633}, "sites": [["Gd", "4a", 0, 0.75, 0.125], ["Pu", "4b", 0, 0.25, 0.375], ["O", "16f", 0.2665, 0, 0]], "relaxed_in": "r²SCAN", "before_relaxation": {"source": "a guess, made by putting other elements into another crystal's structure, and relaxing or resizing it with learned potentials", "space_group": "I4_1/amd", "origin_choice": 2, "cell": {"a": 5.388, "c": 10.683}, "sites": [["Gd", "4a", 0, 0.75, 0.125], ["Pu", "4b", 0, 0.25, 0.375], ["O", "16f", 0.2653, 0, 0]]}}, "values": {"formation_energy_eV_per_atom": -3.427, "energy_above_hull_meV_per_atom": 0, "cohesive_energy_eV_per_atom": 6.53, "band_gap_eV": 0.44, "gap_is_direct": true, "least_direct_gap_eV": 0.44, "density_g_per_cm3": 10.07, "volume_Å3_per_atom": 12.79, "magnetic_order": "ferromagnetic", "kind_of_order_is_decided_in_this_method": true, "net_moment_μB_per_formula_unit": 10.0, "formation_energy_with_spin_orbit_eV_per_atom": -3.474, "band_gap_with_spin_orbit_eV": 0.51, "dimensions_of_bonding": 3, "is_polar": false, "nearest_neighbours_Å": {"Pu–O": 2.27, "Gd–O": 2.37}, "neighbours": {"Gd": "8 O at 2.37 Å [GdO₈ cube]", "Pu": "8 O at 2.27 Å [PuO₈ cube]", "O": "2 Pu at 2.27 Å and 2 Gd at 2.37 Å"}, "shortest_distances_of_other_pairs_Å": {"Gd–Gd": 3.78, "Gd–Pu": 3.78, "Pu–Pu": 3.78}, "lowest_mixture_of_other_formulas": [{"formula": "Gd3Pu4O14", "space_group": "C2/m", "share_of_atoms": 0.833, "formation_energy_eV_per_atom": -3.457, "structure_is_by_analogy": true}, {"formula": "Gd6PuO12", "space_group": "R-3", "share_of_atoms": 0.151, "formation_energy_eV_per_atom": -3.583, "structure_is_by_analogy": true}, {"formula": "O2", "space_group": "C2/m", "share_of_atoms": 0.016, "formation_energy_eV_per_atom": -0.028, "structure_is_from": "the Materials Project"}], "energy_above_that_mixture_meV_per_atom": -6}, "notes_on_the_results": {"notes": ["Through its 8 O, Gd shares edges with 4 Gd and 8 Pu. Through its 8 O, Pu shares edges with 8 Gd and 4 Pu.", "The formation energy is relative to ferromagnetic hcp Gd, distorted δ-Pu (not its usual form, antiferromagnetic in r²SCAN, unlike the real metal) and O₂ molecules.", "The relaxed crystal is itself among the listed phases, one built by analogy with a form of GdNbO₄.", "The gap depends on the magnetic order: on the k-points of the final runs in r²SCAN, an order with opposed spins at +7.5 meV per Gd or Pu atom has a gap about 0.4 eV wider than the given order's.", "The band gap is direct, at Γ. Both edges of the gap belong to the majority spin. r²SCAN puts the filled 5f levels of plutonium too high and the empty ones too low, so the real gap may be much wider than r²SCAN's, as it was by 1.5 to 2 eV in our tests of three dioxides.", "Spin–orbit coupling changes the gap by at most a third, and on average narrows the direct gaps by under a third of the least one, so the bands are taken not to be inverted by it."]}, "run_times": {"relaxation_and_ground_state": ["The learned potential PET-OMat, first guess at the structure, which DFT may not use (12 atoms): 6 s on 4 vCPUs (AMD EPYC).", "r²SCAN single point, 8 runs (12 atoms, spin-polarised): from 29 s (75 k-points) to 94 s (256 k-points) on 4 vCPUs (Intel Xeon), summing to 7.2 min.", "r²SCAN single point, 25 runs (spin-polarised): from 8 s (12 atoms, 75 k-points, light settings) to 8.4 min (48 atoms, 128 k-points) on 16 vCPUs, summing to 32 min.", "r²SCAN relaxation (12 atoms, 147 k-points, spin-polarised, 6 steps): 24 s on 16 vCPUs (AMD EPYC).", "r²SCAN single point with band energies, 2 runs (12 atoms, 8×8×8 k-mesh, spin-polarised): 52 s (bands at 3 k-points) and 55 s (bands at 90 k-points) on 16 vCPUs (Intel Xeon).", "r²SCAN single point with band energies (12 atoms, 75 k-points, bands at 11 k-points, spin-polarised): 34 s on 4 vCPUs (Intel Xeon).", "r²SCAN+SOC single point with band energies, 2 runs (12 atoms, 75 k-points): 72 s (bands at 11 k-points) and 2.2 min (with a search for the band edges over many further k-points) on 16 vCPUs (Intel Xeon).", "Together these used 11 vCPU-hours."]}}